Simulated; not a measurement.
{"property": "segregation of a dopant, solute or vacancy to a planar fault", "host": "Ir", "host_structure": "fcc", "fault": "intrinsic stacking fault on (1 1 1)", "guest": "Se on a site of Ir", "series": ["Guests on sites of Ir at the intrinsic stacking fault on (1 1 1) in fcc Ir"], "definition": "A segregation energy is that of the cell with the guest at a site, less that with it at the reference, 12.2 Å from the fault's middle. A negative one means that the fault binds the guest.", "method": "r²SCAN, with plane waves and PAW, in a fixed periodic cell of 132 sites, in which the faults lie 24 Å apart and the guest 9.4 Å from its images. The learned potential PET-MAD, which knows no charge, relaxed 15 starts, with the guest or its neighbours pushed off each site. r²SCAN relaxed every atom, from each ideal site, keeping each start's symmetry. The plane waves faded out smoothly about a cutoff of 570 eV, with Gaussian smearing of 0.2 eV, and energies are taken to zero width. It was relaxed on 4×4×1 k-points, and its energy is on 7×7×2. The DFT code's search for lower electronic states ran on each final structure, on the coarser mesh, and included magnetic ones. PBEsol and RPBE repeated the main sites as single points on r²SCAN's structures, at 330 and 330 eV. The structures were scaled by 0.996 for PBEsol and 1.011 for RPBE, which brings the pure host to that functional's own volume. There is no spin–orbit coupling, and no vibration or temperature. Neighbours are listed out to 3.32 Å, or to 1.22 times the nearest one's distance if that is more. As the guest left the centre of a far site, it was also pushed that way at each site where it had stayed at the centre, and relaxed again.", "known_errors": "No segregation energy has been checked directly. The changes that they imply in an intrinsic fault's energy missed their check against four measured alloys of Cu and Ag, with 5 to 10% of solute: all fell, as measured, but the median error was 75% (8 mJ/m²), and the three of Cu fell too far. Wider or longer cells, or denser k-meshes, moved the energies of ten substitutional solutes in nonmagnetic elemental metals by 0.005 eV (5%) on average, and at most by 0.02. Larger cells weren't tried in compounds. A search with three times the starts and no symmetry changed one of 13 cases drawn at random, none of them an interstitial, by over 0.01 eV. That was Ni in TiN, by 0.06, which can leave its site in several directions. A metal's expansion is an estimate, corrected by the finer mesh's stress and a guessed stiffness, and can differ by 0.05 Å from its relaxed structure's.", "segregation_energy_on_the_site_nearest_the_fault's_middle_eV": {"r2SCAN": -0.411, "PBEsol": -0.369, "RPBE": -0.364}, "agreement": "The methods agree on the sign. They span 0.047, or 12% of their mean size.", "sites": [{"height_ang": -1.12, "segregation_energy_eV": {"r2SCAN": -0.411, "PBEsol": -0.369, "RPBE": -0.364}, "r2SCAN": {"without_the_guest": {"stacking": "hexagonal", "neighbours_ang": "9 Ir at 2.718, 3 Ir at 2.741", "bader_charge_e": -0.02}, "neighbours_ang": "3 Ir at 2.533, 6 Ir at 2.778, 3 Ir at 2.999", "move_off_the_site_ang": 0.31, "bader_charge_e": 0.16, "segregation_on_the_coarser_mesh_eV": -0.39}}, {"height_ang": -3.34, "segregation_energy_eV": {"r2SCAN": -0.18, "PBEsol": -0.134, "RPBE": -0.149}, "r2SCAN": {"without_the_guest": {"stacking": "cubic", "neighbours_ang": "6 Ir at 2.715, 6 Ir at 2.719", "bader_charge_e": 0.02}, "neighbours_ang": "3 Ir at 2.514, 6 Ir at 2.765, 3 Ir at 3.031", "move_off_the_site_ang": 0.33, "bader_charge_e": 0.18, "segregation_on_the_coarser_mesh_eV": -0.111}}, {"height_ang": -5.55, "segregation_energy_eV": {"r2SCAN": 0.022}, "r2SCAN": {"without_the_guest": {"stacking": "cubic", "neighbours_ang": "3 Ir at 2.713, 9 Ir at 2.720", "bader_charge_e": 0.0}, "neighbours_ang": "3 Ir at 2.572, 6 Ir at 2.758, 3 Ir at 2.962", "move_off_the_site_ang": 0.24, "bader_charge_e": 0.14, "segregation_on_the_coarser_mesh_eV": 0.06}}, {"height_ang": -10.0, "segregation_energy_eV": {"r2SCAN": -0.002}, "r2SCAN": {"without_the_guest": {"stacking": "cubic", "neighbours_ang": "12 Ir at 2.719", "bader_charge_e": 0.0}, "neighbours_ang": "3 Ir at 2.585, 6 Ir at 2.757, 3 Ir at 2.948", "move_off_the_site_ang": 0.23, "bader_charge_e": 0.14, "segregation_on_the_coarser_mesh_eV": -0.005}}, {"height_ang": -12.22, "role": "the reference", "stands_at_eV": 0.0, "r2SCAN": {"without_the_guest": {"stacking": "cubic", "neighbours_ang": "12 Ir at 2.719", "bader_charge_e": 0.0}, "neighbours_ang": "3 Ir at 2.591, 6 Ir at 2.755, 3 Ir at 2.940", "move_off_the_site_ang": 0.22, "bader_charge_e": 0.14}}], "change_in_the_fault's_energy_for_each_percent_of_those_sites_mJ_per_m2": {"about": "It's an estimate for dilute guests spread at random, with no segregation. One part sums the energies on the 6 atomic planes of Ir nearest the fault, and is uncertain by about 0.8, from the reference alone. The other is from the clean fault's energies in the DFT code under biaxial strains of ±2%, as each per cent changes the lattice by +0.079%, taken as alike along all axes.", "r2SCAN": -29.8, "its_parts": {"from_the_sites": -28.5, "from_the_lattice": -1.3}}, "relaxation_volume_at_the_reference_from_the_cell's_pressure_r2SCAN_ang3": 3.4, "clean_fault_r2SCAN": {"energy_mJ_per_m2": 437, "expansion_along_the_normal_ang": 0.01, "volume_for_each_site_ang3": 14.22}, "perfect_crystal_r2SCAN": {"space_group": "Fm-3m (225)", "unstrained_cell_to_which_the_indices_refer": {"a_ang": 3.845, "b_ang": 3.845, "c_ang": 3.845, "alpha": 90.0, "beta": 90.0, "gamma": 90.0}, "bulk_modulus_at_fixed_shape_and_sites_GPa": 377}, "structures_r2SCAN": {"about": "The atoms are those nearest the guest, in Å from it, with z along the fault's normal.", "cell_ang": [[8.157, -4.709, 0.0], [0.0, 9.419, 0.0], [0.0, 0.0, 24.431]], "at_a_height_of_-1.12_ang": ["Se 0.000 0.000 0.000", "Ir 1.411 0.814 1.939", "Ir 0.000 -1.629 1.939", "Ir -1.411 0.814 1.939", "Ir 1.375 2.391 -0.328", "Ir 2.758 -0.005 -0.328", "Ir -1.384 -2.386 -0.328", "Ir 1.384 -2.386 -0.328", "Ir -2.758 -0.005 -0.328", "Ir -1.375 2.391 -0.328", "Ir 1.369 0.790 -2.548", "Ir 0.000 -1.580 -2.548", "Ir -1.369 0.790 -2.548", "Ir -2.710 -1.565 1.925", "Ir 2.710 -1.565 1.925", "Ir 0.000 3.129 1.925", "Ir -2.696 -1.557 -2.525", "Ir 2.696 -1.557 -2.525", "Ir 0.000 3.114 -2.525", "Ir 0.000 0.000 4.160", "Ir 1.366 -3.928 1.942", "Ir -2.719 3.147 1.942", "Ir 4.073 2.352 -0.317", "Ir 0.000 -4.703 -0.317", "Ir -4.073 2.352 -0.317", "Ir 2.720 3.138 -2.539", "Ir 4.078 0.787 -2.539", "Ir -1.357 -3.925 -2.539", "Ir 1.357 -3.925 -2.539", "Ir -4.078 0.787 -2.539"], "at_the_reference": ["Se 0.000 0.000 0.000", "Ir -1.386 -0.800 2.038", "Ir 1.386 -0.800 2.038", "Ir 0.000 1.600 2.038", "Ir 1.377 2.375 -0.227", "Ir 2.745 0.005 -0.227", "Ir -1.368 -2.380 -0.227", "Ir 1.368 -2.380 -0.227", "Ir -2.745 0.005 -0.227", "Ir -1.377 2.375 -0.227", "Ir 1.371 0.792 -2.477", "Ir 0.000 -1.583 -2.477", "Ir -1.371 0.792 -2.477", "Ir 2.713 1.566 1.993", "Ir 0.000 -3.133 1.993", "Ir -2.713 1.566 1.993", "Ir -2.700 -1.559 -2.433", "Ir 2.700 -1.559 -2.433", "Ir 0.000 3.117 -2.433", "Ir 1.363 0.787 4.234", "Ir 0.000 -1.573 4.234", "Ir -1.363 0.787 4.234", "Ir 2.722 -3.142 2.010", "Ir -1.360 3.928 2.010", "Ir -4.075 -2.353 -0.220", "Ir 0.000 4.705 -0.220", "Ir 4.075 -2.353 -0.220", "Ir 1.359 -3.926 -2.443", "Ir -2.721 3.140 -2.443", "Ir -1.360 -0.785 -4.666"]}, "run_times": ["r²SCAN relaxation of the perfect crystal, in the DFT code (1 atoms): 14 s on 8 vCPUs (AMD EPYC).", "r²SCAN relaxation of a fault, with single points of it and of the perfect crystal, in the DFT code, in which at least one calculation stopped for want of memory (11 atoms): 489 s on 16 vCPUs (AMD EPYC).", "a search of a guest's sites and forms on the learned potential PET-MAD (132 atoms): 90 s on 16 vCPUs (AMD EPYC).", "r²SCAN runs of the wide cell without a guest, in the DFT code, 2 runs (132 atoms): 104 to 470 s each on 16 vCPUs (AMD EPYC).", "r²SCAN relaxation and single point of a guest at one site, in the DFT code, 6 runs (132 atoms): 2,127 to 3,533 s each on 16 vCPUs (AMD EPYC, Intel Xeon 6975P-C).", "PBEsol search for the perfect crystal's volume, in the DFT code (1 atoms): 5 s on 8 vCPUs (AMD EPYC).", "PBEsol single points on r²SCAN's structures, in the DFT code, 3 runs (132 atoms): 712 to 1,212 s each on 16 vCPUs (AMD EPYC, Intel Xeon Platinum 8488C).", "RPBE search for the perfect crystal's volume, in the DFT code (1 atoms): 4 s on 8 vCPUs (AMD EPYC).", "RPBE single points on r²SCAN's structures, in the DFT code, 3 runs (132 atoms): 634 to 1,241 s each on 16 vCPUs (AMD EPYC, Intel Xeon Platinum 8488C)."]}